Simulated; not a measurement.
{"formula": "HfNi12Ga3", "space_group": "P4/mmm", "property": "Bader charges", "method": {"name": "r²SCAN, with Bader's analysis of the density", "program": "our DFT code", "known_error": "In our tests on over 100 crystals, our DFT code's and VASP's mean charges of an element differed by 0.01 e in the median, and by about 0.3 e at most, in perchlorates, where our DFT code's match a calculation with all the electrons."}, "notes": ["Sites are numbered by element in the order of the structure's list, and are given only where an element's atoms differ by 0.05 e or more.", "A Bader charge is not an oxidation state: in a salt it's usually smaller, and in an alloy it also counts how the atoms share the space.", "Our own script averages the atoms' charges, and gives any maximum of the density on a bond between two like atoms of a non-metal or metalloid to those atoms.", "Electrons between the atoms, as in an electride, count as an atom's unless the density has a maximum there.", "The values leave out spin–orbit coupling.", "The remaining notes are on the crystal's structure and ground state.", "r²SCAN can give a metal moments that are too large, or that the real one lacks, and can choose the wrong order."], "caution": "The crystal's structure or ground state is in some doubt; see the notes after the results.", "values": {"mean_charges_e": {"Hf": 1.59, "Ni": -0.24, "Ga": 0.45}, "charges_of_unlike_sites_e": {"Ni1": -0.55, "Ni2": -0.13, "Ni3": -0.14, "Ni4": -0.33, "Ni5": -0.16}, "mean_basin_volumes_Å3": {"Hf": 11.7, "Ni": 11.5, "Ga": 11.0}}, "structure": {"cell": {"a": 3.598, "c": 14.157}, "sites": [["Hf", "1a", 0, 0, 0], ["Ni", "1c", 0.5, 0.5, 0], ["Ni", "1d", 0.5, 0.5, 0.5], ["Ni", "2h", 0.5, 0.5, 0.2554], ["Ni", "4i", 0, 0.5, 0.1339], ["Ni", "4i", 0, 0.5, 0.3774], ["Ga", "1b", 0, 0, 0.5], ["Ga", "2g", 0, 0, 0.2562]], "relaxed_in": "r²SCAN", "starting_structure": "a calculated one from the Materials Project"}, "ground_state": {"method": "r²SCAN", "program": "our DFT code", "energy_above_hull_meV_per_atom": 4, "magnetic_order": "ferromagnetic", "kind_of_order_is_decided_in_this_method": false}, "notes_on_the_results": {"notes": ["The remaining notes are on the crystal's structure and ground state.", "The magnetic order is undecided, since the lowest states are too close to rank with confidence."]}, "run_times": {"this_property": ["Our DFT code, r²SCAN single point with Bader charges (16 atoms, 1,352 k-points, spin-polarised): 2.2 min on 16 vCPUs (AMD EPYC)."]}}